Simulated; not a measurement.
{"formula": "Ba2LaS3", "space_group": "P-3m1", "property": "electric field gradients and quadrupole couplings", "method": {"name": "r²SCAN+rVV10", "program": "dft", "known_error": "In our tests on 74 crystals, 83 quadrupole couplings of various elements lay typically 10% from the measured ones, and within 25% four times in five, though small ones can be far off."}, "notes": ["The gradients are for atoms at rest. Vzz is the tensor's principal value of largest size. A coupling is the size of eQVzz/h, for the isotope's tabulated quadrupole moment Q (Stone, IAEA, INDC(NDS)-0833, 2021). A site's number counts its element's sites in the structure's order."], "caution": "Some of these results are doubtful; see the notes after them.", "values": {"sites": {"Ba": {"Vzz_1e21_V_per_m2": -3.61, "asymmetry": 0.0, "isotope": "137Ba", "quadrupole_coupling_size_MHz": 20.6, "highest_NQR_line_MHz": 10.3}, "La": {"Vzz_1e21_V_per_m2": 3.77, "asymmetry": 0.0, "Vzz_axis": "along c", "isotope": "139La", "quadrupole_coupling_size_MHz": 18.8, "highest_NQR_line_MHz": 4.03}, "S1": {"Vzz_1e21_V_per_m2": 0.77, "asymmetry": 0.0, "isotope": "33S", "quadrupole_coupling_size_MHz": 1.29, "highest_NQR_line_MHz": 0.646}, "S2": {"Vzz_1e21_V_per_m2": -0.47, "asymmetry": 0.0, "isotope": "33S", "quadrupole_coupling_size_MHz": 0.794, "highest_NQR_line_MHz": 0.397}}}, "structure": {"cell": {"a": 4.338, "c": 10.894}, "sites": [["Ba", "2d", "1/3", "2/3", 0.3277], ["La", "1a", 0, 0, 0], ["S", "1b", 0, 0, 0.5], ["S", "2d", "1/3", "2/3", 0.8532]], "relaxed_in": "r²SCAN+rVV10", "starting_structure": "a calculated one from the Open Quantum Materials Database"}, "ground_state": {"method": "r²SCAN+rVV10", "program": "dft", "energy_above_hull_meV_per_atom": 29, "magnetic_order": "none"}, "notes_on_the_results": {"notes": ["At Ba, S1 and S2, a coarser mesh of k-points may change the gradient by up to a quarter, or by 0.04 × 10²¹ V/m² where it is small."]}, "run_times": {"this_property": ["r²SCAN+rVV10 single point with electric field gradients, 2 runs (6 atoms): 8 s (1,125 k-points) and 14 s (2,888 k-points) on 16 vCPUs (AMD EPYC)."]}}